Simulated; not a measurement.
{"formula": "LiCa3OsO6", "space_group": "R-3c", "property": "sound speeds, the Debye temperature, and rough estimates of the thermal conductivity", "method": {"name": "Christoffel's equation for sound, starting from the crystal as relaxed in r²SCAN", "program": "VASP 6.6.1", "run_in": "r²SCAN", "by_quantity": ["Debye temperature, longitudinal speed of sound, transverse speed of sound: r²SCAN, from the elastic constants"], "in_general": "The elastic constants, from strained cells in the ground state's own method, give the speeds and the Debye temperature. Cahill's model gives the conductivity of a glass, and Slack's formula a rough one for the crystal, with no scattering calculated and the anharmonicity guessed from Poisson's ratio. In our test on 51 measured crystals, with r²SCAN's elastic constants, Slack's was typically off by a factor of 2.6, either way. The ground state's own program gives the stresses. Our own scripts fit the elastic constants to them, and apply the published formulas."}, "structure": {"cell": {"a": 9.252, "c": 10.741}, "sites": [["Li", "6a", 0, 0, 0.25], ["Ca", "18e", 0.3542, 0, 0.25], ["Os", "6b", 0, 0, 0], ["O", "36f", 0.0292, 0.1851, 0.3936]], "relaxed_in": "r²SCAN", "starting_structure": "a measured one from the Crystallography Open Database"}, "values": {"longitudinal_sound_speed_of_a_polycrystal_in_km/s": 6.13, "shear_sound_speed_of_a_polycrystal_in_km/s": 3.46, "Debye_mean_of_the_sound_speeds_in_km/s": 3.84, "highest_sound_speed_in_any_direction_in_km/s": 6.49, "lowest_sound_speed_in_any_direction_in_km/s": 3.13, "acoustic_impedance_of_a_polycrystal_in_MRayl": 31.7, "Debye_temperature_from_the_elastic_constants_in_K": 499, "least_lattice_thermal_conductivity_at_300_K_by_Cahill's_model_in_W/(m_K)": 1.16, "lattice_thermal_conductivity_at_300_K_by_Slack's_formula_in_W/(m_K)": 5.8}, "notes_on_the_results": {"notes": ["Sound, from the elastic constants by VASP's r²SCAN: in a polycrystal 6.13 km/s lengthwise and 3.46 in shear, from a bulk modulus of 112 GPa, a shear modulus of 62.0 GPa and a density of 5.17 g/cm³. Its acoustic impedance is 31.7 MRayl.", "The three waves' speeds in km/s are 6.07, 3.58 and 3.13 along a; 6.49, 3.57 and 3.57 along c. Over all directions they range from 3.13 to 6.49.", "Debye temperature: 499 K, from a mean speed of 3.84 km/s, which is over the single crystal's directions and weights the slowest waves most.", "Cahill's model gives 1.16 W/(m K) at 300 K for the conductivity that its lattice would have as a glass, which is roughly the least that it could have.", "Slack's formula gives 5.8 W/(m K) at 300 K, for 22 atoms in the primitive cell and a Grüneisen parameter of 1.58, which is only guessed from Poisson's ratio, 0.27. No scattering of phonons was calculated."]}, "run_times": {"this_calculation": ["The learned potential PET-OMat, finite-difference Hessian to precondition DFT's relaxation, 5 runs (22 atoms): 8 to 11 s each on 4 vCPUs (AMD EPYC), summing to 46 s.", "VASP, r²SCAN relaxation in a fixed cell for the elastic constants, 4 runs (22 atoms, 108 k-points, spin-polarised): from 20 min (3 steps) to 24 min (4 steps) on 32 vCPUs (AMD EPYC), summing to 87 min.", "VASP, r²SCAN relaxation in a fixed cell for the elastic constants (22 atoms, 108 k-points, spin-polarised, 2 steps): 13 min on 16 vCPUs (AMD EPYC).", "Together these used 50 vCPU-hours."]}}